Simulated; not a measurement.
{"formula": "Sc5CoPt4", "space_group": "P4/mmm", "property": "altermagnetism and spin splitting", "method": {"name": "r²SCAN", "program": "dft", "known_error": "Its classing of a given order agreed with a second analysis for all 137 antiferromagnets in our tests, so it is as sure as the calculated order and structure."}, "notes": ["The values leave out spin–orbit coupling.", "The remaining notes are on the crystal's structure and ground state.", "r²SCAN puts the magnetic metals Cr, Fe and Co too low in energy beside many of their compounds, so one that has been made can seem unstable, most of all where that element is among its competing phases.", "r²SCAN can give a metal moments that are too large, or that the real one lacks, and can choose the wrong order."], "values": {"is_altermagnet": false, "largest_spin_moment_within_a_sphere_μB": 1.52}, "structure": {"cell": {"a": 3.285, "c": 16.061}, "sites": [["Sc", "1a", 0, 0, 0], ["Sc", "2g", 0, 0, 0.2031], ["Sc", "2g", 0, 0, 0.4052], ["Co", "1d", 0.5, 0.5, 0.5], ["Pt", "2h", 0.5, 0.5, 0.1012], ["Pt", "2h", 0.5, 0.5, 0.3023]], "relaxed_in": "r²SCAN", "starting_structure": "a calculated one from the Alexandria database"}, "ground_state": {"method": "r²SCAN", "program": "dft", "energy_above_hull_meV_per_atom": 18, "magnetic_order": "antiferromagnetic"}, "notes_on_the_results": {"notes": ["In the calculated order, spins are parallel out to 14.69 Å, and opposed in all of the Co–Co pairs at 16.06 Å and in all at 16.39 Å. The real crystal's pattern can be another.", "It isn't an altermagnet, since a translation takes one spin's atoms to the other's, which makes the two spins' bands the same at every k-point. None of the orders that were searched is one."]}}